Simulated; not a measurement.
{"formula": "Ga0.967B0.033P", "space_group": "P6_3mc", "property": "random alloy", "of": {"alloy": "Ga1-xBxP", "x": 0.033}, "method": {"name": "r²SCAN on a special quasirandom cell of 120 atoms, at 0 K and without the entropy of mixing; the gap is HSE06's without spin–orbit coupling, self-consistent on one k-point, plus what a dense mesh adds in the end members, and with degenerate band edges averaged", "program": "The DFT code, and icet 4.0 for the arrangement", "known_error": "In our tests on 14 alloys of tetrahedral semiconductors, the gap (with spin–orbit coupling, where that was calculated) was on average 0.2 eV narrower than the measured one (mostly at low temperature)."}, "notes": ["A point with no name holds a band edge of an end member, and in the alloy may lie on a valley's slope.", "The gap with spin–orbit coupling is HSE06's, less the 0.03 eV that the coupling takes from the end members' gaps in r²SCAN, in proportion.", "In our tests two codes' mixing energies differed by up to 1.3 meV per atom, which here would be 0.08 eV in the interaction parameter.", "The cell holds only 2 B atoms, so it is a rough stand-in for a random alloy, above all for the bowing.", "The distances are means over each shared site's 4 nearest atoms.", "Coordinates of k are in the reciprocal axes of the conventional cell."], "caution": "Some of these results are doubtful; see the notes after them.", "values": {"band_gap_eV": 2.17, "band_gap_with_spin_orbit_eV": 2.14, "gap_type": null, "valence_top_at": "Γ", "conduction_bottom_at": "Γ", "gaps_to_the_conduction_edge_at_other_points_eV": {"M": 2.17, "near k = (0.45, 0, 0.33)": 2.19}, "end_members_gaps_in_this_structure_eV": {"GaP": 2.17, "BP": 1.7}, "mixing_energy_meV_per_atom": 18.5, "interaction_parameter_eV_per_shared_site": 1.15, "formation_energy_eV_per_atom": -0.496, "density_g_per_cm3": 4.12, "volume_Å3_per_atom": 19.91, "volume_above_vegards_law_percent": 0.0, "mean_nearest_neighbour_distances_Å": {"Ga–P": 2.36, "B–P": 2.06}}, "structure": {"cell": {"a": 3.82, "c": 6.302}, "sites": [[{"Ga": 0.967, "B": 0.033}, "2b", "1/3", "2/3", 0], ["P", "2b", "1/3", "2/3", 0.3738]], "relaxed_in": "r²SCAN", "starting_structure": "one between the relaxed GaP and BP, both begun in the structure of GaP, which is a calculated one from the Open Quantum Materials Database"}, "ground_state": {"method": "r²SCAN", "program": "dft", "energy_above_hull_meV_per_atom": 29}, "notes_on_the_results": {"notes": ["The direct and indirect gaps are too close to tell which is the smaller.", "The bowing is of the gap at Γ, which is 2.17 eV in GaP and 3.62 in BP.", "Among measured and predicted phases the hull is of GaP (F-43m) and BP (F-43m), and lies 10 meV per atom below the end members in this structure, from which the mixing energy is taken.", "The structure is the supercell's average, in GaP's symmetry, and the atoms lie up to 0.29 Å from its sites. A learned potential took the relaxation's first steps, and DFT finished it.", "The formation energy is relative to α-Ga, α-rhombohedral B and black P (measured enthalpies usually start from red P or else from white P, which lies higher)."]}, "run_times": {"this_property": ["r²SCAN single point, 2 runs (4 atoms): 3 s (600 k-points) and 4 s (144 k-points, spin-polarised) on 4 vCPUs.", "r²SCAN relaxation (4 atoms, 144 k-points, 4 steps): 3 s on 4 vCPUs (Intel Xeon 6975P-C).", "r²SCAN single point with band energies, 3 runs (4 atoms, 144 k-points): from 8 s (bands at 88 k-points) to 8 s (bands at 15 k-points) on 4 vCPUs, summing to 24 s.", "The learned potential PET-MAD, first guess at the structure, which DFT may not use (4 atoms): 11 s on 4 vCPUs (AMD EPYC).", "r²SCAN single point, 4 runs (4 atoms): from 4 s (1,008 k-points) to 10 s (240 k-points) on 4 vCPUs, summing to 25 s.", "r²SCAN relaxation (4 atoms, 245 k-points, 5 steps): 5 s on 4 vCPUs (Intel Xeon).", "r²SCAN relaxation (120 atoms, 2×2×2 k-mesh, 4 steps): 2.5 min on 16 vCPUs (Intel Xeon).", "r²SCAN single point with band energies, 4 runs (4 atoms): from 4 s (245 k-points, bands at 12 k-points) to 6 s (245 k-points, bands at 126 k-points) on 4 vCPUs (Intel Xeon), summing to 19 s.", "r²SCAN single point with band energies (120 atoms, 1 k-point, bands at 9 k-points): 59 s on 16 vCPUs (Intel Xeon).", "The learned potential PET-MAD, relaxations of the shaken end members, with the choice of their supercell (120 atoms): 55 s on 4 vCPUs (AMD EPYC).", "HSE06 single point with band energies, 4 runs (4 atoms, bands at 4 k-points): from 9 s to 17 s (both of those: 30 k-points) on 16 vCPUs (Intel Xeon), summing to 49 s.", "icet and the learned potential PET-MAD, search for a special quasirandom structure, and its relaxation to start DFT from (120 atoms): 41 s on 4 vCPUs (AMD EPYC).", "r²SCAN+SOC single point with band energies, 2 runs (4 atoms, 30 k-points, bands at 4 k-points): 5 to 8 s each on 4 vCPUs (Intel Xeon).", "HSE06 single point with unfolded bands (120 atoms, 1 k-point, bands at 3 k-points): 31 min on 32 vCPUs (Intel Xeon).", "Together these used 18 vCPU-hours.", "Its runs, timed or not, include those on its pure end members."]}}